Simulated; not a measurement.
{"material": "amorphous Lu₀.₆Si₀.₄O₁.₇ on 4H-SiC", "family": "amorphous insulators on GaN and silicon carbide", "design": {"channel": "4H-SiC", "host": "Lu", "guest": "Si", "share": 0.4, "nitrogen": 0}, "what": "one cell of amorphous Lu₀.₆Si₀.₄O₁.₇", "formula": "Lu24O68Si16", "method": "Quenched from the melt with the learned potential PET-MAD, which also gave the vibrations, and relaxed with its cell in r²SCAN (our DFT code). The gap with vibrations is from one snapshot, so its difference from the gap at rest is noisy. A gap is at Γ. It passes over one filled level for every 20 anions, and up to as many empty ones that are spread over fewer than ten atoms. The optical permittivity is from r²SCAN in VASP.", "check_against_measurements": {"summary": "Barriers for holes were compared with 18 photoemission values from three groups, mostly of simple oxides on GaN. A change of insulator within one group's values was 0.63 eV off, against 1.03 eV for predicting no change, but among the metal oxides alone it was hardly better than predicting no change. Barriers for electrons failed the same check (1.6 eV off, no better than no change), and oxynitrides, the interface's own dipole and the other properties are unchecked.", "properties": {"barrier for holes": {"bar": "missed, with an error in a change of 0.63 eV, where 0.5 was allowed and predicting no change gives 1.03", "least_change_taken_as_resolved": "0.65 eV"}}, "failed": {"barrier for electrons": "an error in a change of 1.63 eV, against a bar of 0.50 and 1.60 for predicting no change"}}, "known_limit": "Against 12 measured cases on GaN and SiC, ten of this method's conduction edges were within about 0.8 eV, as often high as low. MgO's was about 3 eV too low, and that of an oxide of Al and Ti 1.5 eV too high. So a change in the barrier for electrons between insulators was no better than predicting none.", "caveats": ["By our own rule, a cell is partly crystallised if its cations' strongest Bragg peak is over half a perfect crystal's. Glassy ones have 0.15 to 0.4 of it, and some lie between.", "The hybrid's gaps of these glasses can miss those of real films by about 2 eV either way. Silica's is 9.9 eV against a measured 8.9 (Afanas'ev and Stesmans, 2000), and MgO's barriers on GaN are 2.3 eV for holes and 0.1 for electrons, against a measured 1.2 and 2.8 (Supardan and colleagues, 2019)."], "quench_ps": 13.8, "partly_crystallised": false, "density_g_cm3": 6.418, "optical_permittivity_zz": 3.015, "gap_ev": {"r2scan": 4.381, "hse06": 5.537, "dielectric_dependent_pbe0": 7.064, "dielectric_dependent_pbe0_with_vibrations": 6.731}, "cations": {"Lu": {"anions_around": 6.25, "median_bond_angstrom": 2.254}, "Si": {"anions_around": 4.0, "median_bond_angstrom": 1.629}}, "largest_force_left_ev_angstrom": 0.048, "structure_from_learned_potential": {"lattice_angstrom": [[11.34, 0.0, 0.0], [0.0, 11.34, 0.0], [0.0, 0.0, 11.34]], "sites_fractional": [["O", 0.3876, 0.8031, 0.5803], ["O", 0.5797, 0.207, 0.6461], ["O", 0.1252, 0.7789, 0.4243], ["O", 0.221, 0.0638, 0.8427], ["O", 0.3016, 0.9773, 0.3954], ["O", 0.0063, 0.2343, 0.4749], ["Si", 0.7153, 0.0052, 0.1243], ["Si", 0.1414, 0.4477, 0.0283], ["Lu", 0.7547, 0.2941, 0.6467], ["O", 0.5066, 0.7269, 0.0426], ["Lu", 0.4921, 0.483, 0.5399], ["O", 0.7384, 0.1213, 0.046], ["O", 0.2203, 0.1567, 0.5341], ["Si", 0.7916, 0.137, 0.9136], ["Si", 0.361, 0.0735, 0.8274], ["O", 0.8589, 0.8801, 0.6814], ["Lu", 0.9881, 0.4585, 0.4134], ["Si", 0.5843, 0.554, 0.2434], ["O", 0.1719, 0.3304, 0.9411], ["O", 0.1241, 0.5671, 0.3198], ["Lu", 0.6833, 0.5757, 0.7763], ["Lu", 0.3625, 0.5964, 0.0358], ["Lu", 0.5209, 0.2157, 0.2677], ["O", 0.4451, 0.5459, 0.219], ["O", 0.8512, 0.398, 0.2794], ["O", 0.8767, 0.1447, 0.3011], ["Lu", 0.8329, 0.7685, 0.226], ["O", 0.7293, 0.8617, 0.3759], ["O", 0.3513, 0.5624, 0.4536], ["O", 0.6315, 0.4752, 0.3579], ["Lu", 0.1479, 0.9663, 0.5157], ["O", 0.4091, 0.063, 0.6939], ["O", 0.057, 0.5385, 0.7898], ["O", 0.4242, 0.032, 0.2173], ["Si", 0.1338, 0.2693, 0.5442], ["O", 0.6212, 0.4602, 0.9107], ["Lu", 0.9153, 0.2887, 0.1291], ["O", 0.0873, 0.044, 0.3533], ["O", 0.8512, 0.431, 0.7388], ["Lu", 0.8429, 0.826, 0.8567], ["O", 0.0193, 0.8176, 0.9164], ["O", 0.1198, 0.3068, 0.682], ["O", 0.1844, 0.5655, 0.9574], ["Si", 0.7438, 0.3785, 0.3725], ["Lu", 0.2352, 0.0998, 0.246], ["Lu", 0.2543, 0.6856, 0.5502], ["Lu", 0.3554, 0.3036, 0.0335], ["O", 0.4951, 0.8511, 0.3374], ["O", 0.3893, 0.4478, 0.913], ["O", 0.3388, 0.2539, 0.2177], ["Si", 0.0632, 0.6951, 0.3261], ["O", 0.6236, 0.9105, 0.0583], ["Lu", 0.9488, 0.7561, 0.5636], ["Si", 0.6385, 0.7699, 0.009], ["O", 0.4054, 0.2024, 0.8807], ["O", 0.2275, 0.9974, 0.0968], ["O", 0.0066, 0.0719, 0.6835], ["O", 0.8114, 0.4008, 0.4954], ["O", 0.0775, 0.2378, 0.2448], ["O", 0.658, 0.5149, 0.1306], ["O", 0.3872, 0.3676, 0.6637], ["O", 0.8365, 0.9384, 0.1556], ["Lu", 0.2423, 0.4422, 0.7776], ["Lu", 0.415, 0.1978, 0.556], ["O", 0.8627, 0.6584, 0.7341], ["O", 0.2525, 0.4491, 0.1246], ["O", 0.1111, 0.7972, 0.6493], ["O", 0.1668, 0.3816, 0.4618], ["O", 0.015, 0.4353, 0.0831], ["Si", 0.8976, 0.0046, 0.6226], ["O", 0.5128, 0.0764, 0.4257], ["Lu", 0.1149, 0.8574, 0.0654], ["Si", 0.6122, 0.7811, 0.3765], ["O", 0.7745, 0.3435, 0.0348], ["O", 0.5292, 0.6416, 0.688], ["Si", 0.6507, 0.4038, 0.0396], ["O", 0.7068, 0.2144, 0.8271], ["O", 0.5987, 0.8764, 0.6483], ["O", 0.6479, 0.0602, 0.236], ["O", 0.0325, 0.7619, 0.2029], ["Si", 0.436, 0.9793, 0.3521], ["O", 0.5855, 0.705, 0.4919], ["O", 0.9287, 0.1768, 0.934], ["Lu", 0.4042, 0.9063, 0.0584], ["O", 0.6414, 0.686, 0.2713], ["Si", 0.0087, 0.1619, 0.3455], ["O", 0.7823, 0.089, 0.5952], ["O", 0.6791, 0.2519, 0.3765], ["O", 0.9873, 0.5582, 0.5742], ["O", 0.9476, 0.9487, 0.4986], ["O", 0.2708, 0.6124, 0.7182], ["Lu", 0.1453, 0.7054, 0.8226], ["Lu", 0.0807, 0.1785, 0.8213], ["Si", 0.9418, 0.5347, 0.7104], ["Lu", 0.7406, 0.0616, 0.3983], ["O", 0.5438, 0.317, 0.091], ["Lu", 0.2972, 0.4377, 0.3225], ["O", 0.2701, 0.7715, 0.0103], ["O", 0.7655, 0.7275, 0.0588], ["O", 0.4452, 0.9798, 0.8972], ["O", 0.6638, 0.7531, 0.8692], ["O", 0.7732, 0.0048, 0.8558], ["Si", 0.5198, 0.7646, 0.6142], ["Lu", 0.5219, 0.3333, 0.7971], ["O", 0.9267, 0.6701, 0.3756], ["Lu", 0.6094, 0.0375, 0.7324], ["O", 0.6269, 0.4312, 0.6676], ["O", 0.4404, 0.3316, 0.4168]]}, "structure_after_r2scan": {"lattice_angstrom": [[11.324, 0.239, -0.186], [0.239, 11.522, -0.549], [-0.186, -0.549, 11.409]], "sites_fractional": [["O", 0.4079, 0.803, 0.6364], ["O", 0.5918, 0.1998, 0.6251], ["O", 0.1662, 0.7819, 0.4389], ["O", 0.2056, 0.0774, 0.7582], ["O", 0.3109, 0.9754, 0.3654], ["O", 0.0116, 0.2238, 0.4717], ["Si", 0.7425, 0.9939, 0.1071], ["Si", 0.1326, 0.4541, 0.0396], ["Lu", 0.7672, 0.2748, 0.6586], ["O", 0.4919, 0.7515, 0.0357], ["Lu", 0.5087, 0.4628, 0.5461], ["O", 0.771, 0.1154, 0.0528], ["O", 0.2328, 0.1637, 0.5063], ["Si", 0.7936, 0.1469, 0.9174], ["Si", 0.3468, 0.077, 0.7908], ["O", 0.868, 0.8887, 0.6801], ["Lu", 0.004, 0.4751, 0.3879], ["Si", 0.5801, 0.5544, 0.2737], ["O", 0.1582, 0.3392, 0.9392], ["O", 0.1468, 0.5721, 0.3225], ["Lu", 0.6988, 0.5563, 0.785], ["Lu", 0.3465, 0.6042, 0.0407], ["Lu", 0.5098, 0.2059, 0.2379], ["O", 0.4403, 0.5558, 0.2407], ["O", 0.8518, 0.3965, 0.2961], ["O", 0.8689, 0.1146, 0.3148], ["Lu", 0.853, 0.7833, 0.2457], ["O", 0.7409, 0.8751, 0.3716], ["O", 0.36, 0.5533, 0.4827], ["O", 0.6268, 0.4649, 0.3746], ["Lu", 0.174, 0.9733, 0.4939], ["O", 0.4273, 0.0617, 0.674], ["O", 0.0643, 0.5345, 0.7688], ["O", 0.4168, 0.0246, 0.1872], ["Si", 0.1379, 0.2733, 0.5277], ["O", 0.6148, 0.4604, 0.9241], ["Lu", 0.9163, 0.2906, 0.1239], ["O", 0.0898, 0.0309, 0.3389], ["O", 0.8574, 0.4341, 0.7353], ["Lu", 0.807, 0.833, 0.8431], ["O", 0.9857, 0.8143, 0.9206], ["O", 0.1263, 0.3108, 0.6676], ["O", 0.1575, 0.569, 0.9758], ["Si", 0.7373, 0.3623, 0.3673], ["Lu", 0.2267, 0.105, 0.2354], ["Lu", 0.2786, 0.6877, 0.5949], ["Lu", 0.3445, 0.3063, 0.0233], ["O", 0.5097, 0.8528, 0.3128], ["O", 0.3795, 0.4487, 0.9192], ["O", 0.3256, 0.2522, 0.1987], ["Si", 0.0938, 0.705, 0.3365], ["O", 0.6705, 0.9041, 0.0092], ["Lu", 0.9602, 0.7532, 0.5772], ["Si", 0.635, 0.7659, 0.0291], ["O", 0.3814, 0.2066, 0.8576], ["O", 0.193, 0.0055, 0.0804], ["O", 0.9371, 0.1306, 0.6944], ["O", 0.7764, 0.3389, 0.4977], ["O", 0.0559, 0.217, 0.2424], ["O", 0.6469, 0.5109, 0.1551], ["O", 0.3912, 0.3632, 0.6594], ["O", 0.8695, 0.9247, 0.137], ["Lu", 0.2458, 0.4428, 0.7738], ["Lu", 0.4228, 0.1983, 0.5419], ["O", 0.8622, 0.6584, 0.7266], ["O", 0.2544, 0.4573, 0.1257], ["O", 0.1143, 0.7614, 0.6708], ["O", 0.1632, 0.3788, 0.4471], ["O", 0.0164, 0.4375, 0.1097], ["Si", 0.8954, 0.0093, 0.6237], ["O", 0.5127, 0.0812, 0.3934], ["Lu", 0.0669, 0.8764, 0.0776], ["Si", 0.6219, 0.8045, 0.3883], ["O", 0.7616, 0.3373, 0.0445], ["O", 0.5808, 0.636, 0.6503], ["Si", 0.6385, 0.406, 0.0493], ["O", 0.6915, 0.2133, 0.8364], ["O", 0.6215, 0.8565, 0.744], ["O", 0.6533, 0.0308, 0.2107], ["O", 0.0571, 0.7673, 0.2182], ["Si", 0.4414, 0.977, 0.3173], ["O", 0.5996, 0.823, 0.5256], ["O", 0.9276, 0.1978, 0.9336], ["Lu", 0.3626, 0.9073, 0.0276], ["O", 0.6384, 0.6695, 0.3418], ["Si", 0.0003, 0.1452, 0.3438], ["O", 0.7655, 0.0572, 0.5748], ["O", 0.6757, 0.2484, 0.3071], ["O", 0.9648, 0.5429, 0.5582], ["O", 0.9903, 0.9524, 0.5289], ["O", 0.2866, 0.614, 0.7581], ["Lu", 0.13, 0.7017, 0.845], ["Lu", 0.0727, 0.204, 0.8061], ["Si", 0.9411, 0.5335, 0.6973], ["Lu", 0.715, 0.0772, 0.3891], ["O", 0.5317, 0.3178, 0.0793], ["Lu", 0.3077, 0.4446, 0.3267], ["O", 0.2386, 0.7729, 0.0079], ["O", 0.7129, 0.7345, 0.1415], ["O", 0.3897, 0.9834, 0.88], ["O", 0.6949, 0.7008, 0.9129], ["O", 0.7803, 0.0201, 0.8442], ["Si", 0.5479, 0.7755, 0.6455], ["Lu", 0.5206, 0.3302, 0.8048], ["O", 0.9571, 0.6841, 0.3828], ["Lu", 0.6268, 0.0406, 0.7132], ["O", 0.6254, 0.4126, 0.6893], ["O", 0.4436, 0.3213, 0.4057]]}, "run_times": ["r²SCAN and HSE06 on the channel's crystal in our DFT code (8 atoms): 8 s on 16 vCPUs (Intel Xeon).", "melt, quench and vibrations of the glass with PET-MAD, 6 runs (108 atoms): 1,813 to 1,977 s each on 4 vCPUs (AMD EPYC, Intel Xeon).", "r²SCAN relaxation of the glass in our DFT code, 6 runs (108 atoms): 291 to 791 s each on 16 vCPUs (AMD EPYC).", "levels of the glass in our DFT code, once with HSE06 and twice with dielectric-dependent PBE0, 6 runs (108 atoms): 370 to 721 s each on 16 vCPUs (AMD EPYC, Intel Xeon).", "melt and quench of the insulator on the channel with PET-MAD, 10 runs (280 atoms): 692 to 1,632 s each on 16 vCPUs (AMD EPYC, Intel Xeon).", "r²SCAN relaxation of the stack in our DFT code, 10 runs (376 atoms): 277 to 539 s each on 16 vCPUs (AMD EPYC, Intel Xeon)."]}